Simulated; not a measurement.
{"formula": "Zr5Fe4Co", "space_group": "P4/mmm", "property": "orbital make-up of the electronic states", "method": {"name": "r²SCAN, with Löwdin's projections of the states", "program": "our DFT code", "known_error": "In our tests on 61 crystals, our DFT code and VASP agreed within 0.05 eV on a centre and 1 point on a share nine times in ten, but another choice of orbitals often changes a share by 10 to 60% of itself, and typically moves a centre by 0.1 eV, or by 0.3 for an early metal's d and 0.7 for a metal's p."}, "notes": ["Our DFT code projects the states on free atoms' orbitals, made orthogonal by Löwdin's method, and our own script averages over energy, so counts and shares are approximate.", "A shell's centre is the mean energy of the middle 80% of its filled states, over all its element's atoms, and its marks are the means around their 10% and 90% points. Its count includes its share of the bonds, so a formally empty shell has one too.", "Energies are from the Fermi level, and states are counted down to −12 eV, or −17 for Zr 4d. A shell may have gaps between its marks, so its centre is a mean and needn't be a level. Weight in a distant band can pull a mark far out, and the centre too.", "Densities of states are of both spins, and are converged to about 5%, except beside narrow peaks and in dips. Those at the Fermi level are averaged over about 0.1 eV, so beside a steep edge they take in its tail.", "The rest of the states lies in shells that aren't named, such as most elements' outer s, or in no orbital, as between the atoms. Most metals' empty p shells aren't projected on, so their neighbours' counts and shares take in part of that weight.", "The remaining notes are on the crystal's structure and ground state.", "r²SCAN puts the magnetic metals Cr, Fe and Co too low in energy beside many of their compounds, so one that has been made can seem unstable, most of all where that element is among its competing phases.", "r²SCAN can give a metal moments that are too large, or that the real one lacks, and can choose the wrong order."], "caution": "The crystal's structure or ground state is in some doubt; see the notes after the results.", "values": {"filled_shells": {"Zr 4d": {"electrons_per_atom": 3.2, "centre_eV": -2.21, "lower_mark_eV": -3.9, "upper_mark_eV": -0.7}, "Fe 3d": {"electrons_per_atom": 6.9, "centre_eV": -1.64, "lower_mark_eV": -3.0, "upper_mark_eV": -0.6}, "Co 3d": {"electrons_per_atom": 7.8, "centre_eV": -2.38, "lower_mark_eV": -3.7, "upper_mark_eV": -1.3}}, "states_at_the_fermi_level_per_eV_per_atom": 0.51, "mean_states_per_eV_per_atom_in_ranges_from_the_fermi_level": {"−1.5 to 0 eV": 1.42, "−0.3 to 0 eV": 0.5, "0 to 0.3 eV": 0.58, "0 to 1.5 eV": 0.76}, "shares_at_the_fermi_level_percent": {"Zr 4d": 43, "Fe 3d": 31, "Co 3d": 6, "the rest": 20}, "states_at_the_fermi_level_per_eV_per_atom_of_its_element": {"Zr 4d": 0.43, "Fe 3d": 0.39, "Co 3d": 0.29}}, "structure": {"cell": {"a": 3.179, "c": 16.032}, "sites": [["Zr", "1a", 0, 0, 0], ["Zr", "2g", 0, 0, 0.199], ["Zr", "2g", 0, 0, 0.3979], ["Fe", "2h", 0.5, 0.5, 0.1002], ["Fe", "2h", 0.5, 0.5, 0.3005], ["Co", "1d", 0.5, 0.5, 0.5]], "relaxed_in": "r²SCAN", "starting_structure": "a calculated one from the Alexandria database"}, "ground_state": {"method": "r²SCAN", "program": "our DFT code", "energy_above_hull_meV_per_atom": 97, "magnetic_order": "antiferromagnetic", "kind_of_order_is_decided_in_this_method": false}, "notes_on_the_results": {"notes": ["Within 1.5 eV of the Fermi level the density of states, per eV and atom and averaged over about 0.1 eV, is highest (2.23) at −1.40 eV. Within 1.5 eV of the Fermi level it is lowest (0.47) at −0.10 eV.", "The remaining notes are on the crystal's structure and ground state.", "The magnetic order is undecided, since the lowest states are too close to rank with confidence.", "In its magnetic order, a distortion strains the crystal by up to 0.9%, which is averaged out in the structure that is given."]}, "run_times": {"this_property": ["Our DFT code, r²SCAN single point with density of states (20 atoms, 198 k-points, 880-point k-mesh for the density of states, spin-polarised): 2.2 min on 16 vCPUs (AMD EPYC)."]}}